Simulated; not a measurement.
{"formula": "GaTaO4", "space_group": "P2/c", "property": "thermal expansion", "method": {"name": "the quasi-harmonic approximation to first order (Grüneisen's relation), by finite displacements in r²SCAN", "program": "The DFT code for the forces and stresses, with our own scripts for the phonons and their sums", "known_error": "In our test of r²SCAN on 31 insulators without moments, mostly simple and all bonded in three dimensions, the mean coefficient near 300 K was typically 9% from the measured one, and nine in ten were within 20%, while the seven whose axes were compared, all uniaxial, were typically 1 × 10⁻⁶/K off along an axis and 4 at worst, which a crystal that expands more may exceed."}, "notes": ["The phonons are frozen waves at 2 special wavevectors, in supercells of up to 48 atoms, with the crystal pulled and pushed by up to 0.8%.", "The modes and the stiffness are kept as at 0 K, so above 300 K a real crystal's coefficient usually rises further than these do.", "The full quasi-harmonic approximation, which lets the crystal soften as it swells and here, as a simplification, takes each frequency as a straight line in the strain, tends to overshoot in insulators.", "The listed modes are at the volume of 0 K, and their Grüneisen parameters are for pressure from all sides. A single mode's is less sure than a group's, above all at a low frequency.", "Left out are defects, melting and other changes of phase, and any anharmonicity beyond the modes' shift with strain.", "A mean coefficient is over the directions, and at one temperature unless a range is named. The bulk moduli are Reuss's bound. Those at 0 and 300 K are the static lattice's at those temperatures' volumes, so they have only the softening that comes from swelling. The modes are grouped by frequency, and their Grüneisen parameters are weighted by heat capacity. Those, the thermal pressures and any compliances are at the volume of 0 K with zero-point motion, and the mean coefficient is the thermal pressure over three times the modulus there.", "Wavevectors q are in the reciprocal axes of the conventional cell.", "The values leave out spin–orbit coupling.", "The remaining notes are on the crystal's structure and ground state.", "In a wide-gap oxide of Ti, V, Nb, Ta, Mo or W, the gap in r²SCAN is typically 0 to 15% below the measured edge of absorption, by our tests."], "caution": "Some of these results are doubtful; see the notes after them.", "values": {"mean_linear_expansion_at_300_K_1e-6_per_K": 5.0, "expansion_by_axis_at_300_K_1e-6_per_K": {"a": 5.8, "b": 5.7, "c": 3.6}, "principal_expansions_at_300_K_1e-6_per_K": [2.6, 5.7, 6.8], "mean_linear_expansion_by_temperature_1e-6_per_K": {"100 K": 1.6, "200 K": 3.7, "300 K": 5.0, "400 K": 5.8, "500 K": 6.2, "700 K": 6.6, "1000 K": 6.8, "1300 K": 6.9}, "mean_linear_expansion_from_300_to_1000_K_1e-6_per_K": 6.4, "fully_quasi_harmonic_expansion_at_300_K_1e-6_per_K": 5.1, "mean_gruneisen_parameter_at_300_K": 1.13, "mean_frequency_by_third_of_the_modes_cm-1": {"lowest": 171, "middle": 356, "highest": 628}, "gruneisen_parameter_by_third_of_the_modes": {"lowest": 0.9, "middle": 1.1, "highest": 1.5}, "part_of_mean_expansion_by_third_of_the_modes_1e-6_per_K": {"lowest": 1.8, "middle": 1.8, "highest": 1.5}, "thermal_pressure_at_300_K_MPa_per_K": 3.3, "zero_point_swelling_percent_of_volume": 0.64, "volume_at_300_K_Å3_per_atom": 10.69, "density_at_300_K_g_per_cm3": 8.15, "static_bulk_modulus_GPa": 222, "bulk_modulus_at_0_K_GPa": 217, "bulk_modulus_at_300_K_GPa": 215, "heat_capacity_at_constant_pressure_at_300_K_J_per_K_mol_atoms": 18.6, "specific_heat_at_300_K_J_per_g_K": 0.355, "calculated_wavevectors": [{"at": "q = (0, 1/4, 1/4)", "percent_of_zone": 50.0, "modes_as_cm-1_and_gruneisen_parameter": [[72, 1.0], [76, 1.1], [109, 0.7], [137, 1.4], [144, 1.0], [154, 1.4], [178, 0.89], [193, 1.67], [219, -0.42], [236, 1.08], [241, 1.05], [254, 0.75], [262, 1.26], [273, 0.83], [306, 0.63], [310, 1.3], [333, 1.43], [345, 0.67], [373, 0.81], [386, 1.18], [403, 1.31], [412, 1.59], [428, 0.94], [473, 1.62], [484, 1.88], [498, 1.48], [518, 1.84], [528, 1.55], [558, 1.65], [602, 1.77], [631, 1.73], [649, 1.5], [729, 1.24], [738, 1.26], [801, 1.08], [825, 1.14]]}, {"at": "q = (1/2, 1/4, −1/4)", "percent_of_zone": 50.0, "modes_as_cm-1_and_gruneisen_parameter": [[87, 0.2], [104, 0.8], [113, 0.6], [129, 0.6], [148, 0.9], [156, 1.6], [184, 1.29], [194, 0.69], [231, 1.07], [235, 1.56], [251, 0.3], [259, 1.16], [274, 0.55], [282, 0.59], [301, 0.23], [313, 1.01], [328, 0.78], [332, 1.19], [348, 1.45], [371, 1.04], [394, 2.2], [421, 1.45], [435, 1.8], [448, 1.77], [487, 1.38], [497, 1.6], [503, 1.41], [538, 1.34], [555, 1.77], [577, 1.84], [614, 1.54], [627, 1.53], [699, 1.4], [766, 1.1], [815, 1.18], [828, 1.19]]}]}, "structure": {"cell": {"a": 4.595, "b": 5.574, "c": 4.966, "beta": 90.53}, "sites": [["Ga", "2e", 0, 0.1617, 0.25], ["Ta", "2f", 0.5, 0.6797, 0.25], ["O", "4g", 0.229, 0.1139, 0.9206], ["O", "4g", 0.2718, 0.386, 0.4194]], "relaxed_in": "r²SCAN", "starting_structure": "a calculated one from the Materials Cloud three-dimensional crystals database, as copied in the data set Massive Atomic Diversity"}, "ground_state": {"method": "r²SCAN", "program": "dft", "energy_above_hull_meV_per_atom": 0, "magnetic_order": "none"}, "notes_on_the_results": {"notes": ["As a check, a set that samples the zone more coarsely (4 special wavevectors, in supercells of up to 24 atoms) gives a mean coefficient of 5.1 × 10⁻⁶/K and a mean Grüneisen parameter of 1.14, both at 300 K. In one direction the two sets' coefficients differ by up to 0.6 × 10⁻⁶/K. Both sets were chosen from the lattice alone, since none of the learned potentials could guide the choice.", "In the coarser set of wavevectors, the Grüneisen parameters of the groups of modes differ by up to 0.04, and their mean frequencies by up to 1%.", "Modes with a negative Grüneisen parameter cancel under 1% of what the rest adds to the mean coefficient. In the coarser set that share is 3%.", "In so low a symmetry the expansion's principal directions needn't be the cell's axes. That of the lowest coefficient lies at 61° to a, 90° to b and 29° to c, and that of the highest at 29° to a, 90° to b and 61° to c. At the rate that holds at 300 K, β changes by −0.21° for each 1000 K.", "In DFT the crystal has no imaginary mode at the wavevectors that were calculated for these numbers, at the volume that it has at rest. But in the learned potentials PET-OMAD, PET-MAD and PET-OMat, which relax the structure in place of DFT, the crystal has imaginary modes of 32i, 31i and 30i cm⁻¹ at rest or under a slight strain. None of the distortions that DFT tried, which a separate search in learned potentials chose and which were frozen in with nothing relaxed, lowers its energy by as much as 0.3 meV per atom. If it has a very soft mode after all, so few wavevectors miss what that adds.", "A separate calculation of its harmonic spectrum, by frozen waves, found no imaginary mode at its own wavevectors."]}, "run_times": {"this_property": ["The learned potential PET-OMAD, relaxation, and quasi-harmonic phonons in supercells (12-atom unit cell): 2.6 min on 4 vCPUs (AMD EPYC).", "The learned potential PET-MAD, relaxation, and quasi-harmonic phonons in supercells (12-atom unit cell): 3.7 min on 4 vCPUs (AMD EPYC).", "The learned potential PET-OMat, relaxation, and quasi-harmonic phonons in supercells (12-atom unit cell): 2.6 min on 4 vCPUs (AMD EPYC).", "The learned potential PET-MAD, search for soft phonons and shears in small supercells, with nothing relaxed (12-atom unit cell, 8 irreducible q-points): 37 s on 4 vCPUs (AMD EPYC).", "The learned potential PET-OMat, search for soft phonons and shears in small supercells, with nothing relaxed (12-atom unit cell, 8 irreducible q-points): 29 s on 4 vCPUs (AMD EPYC).", "r²SCAN single point, 295 runs: from 8 s (12 atoms, 300 k-points) to 26 s (48 atoms, 3×3×3 k-mesh) on 16 vCPUs (AMD EPYC), summing to 83 min.", "r²SCAN single point, 344 runs: from 7 s (12 atoms, 168 k-points) to 38 s (24 atoms, 48 k-points) on 4 vCPUs (AMD EPYC), summing to 2.2 h.", "Together these used 32 vCPU-hours."]}}